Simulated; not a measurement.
{"formula": "RbTiP2O7", "space_group": "P2_1/c", "property": "Bader charges", "method": {"name": "r²SCAN+U (U = 1.4 eV on Ti), with Bader's analysis of the density", "program": "our DFT code", "known_error": "In our tests on over 100 crystals, our DFT code's and VASP's mean charges of an element differed by 0.01 e in the median, and by about 0.3 e at most, in perchlorates, where our DFT code's match a calculation with all the electrons."}, "notes": ["Sites are numbered by element in the order of the structure's list, and are given only where an element's atoms differ by 0.05 e or more.", "A Bader charge is not an oxidation state: in a salt it's usually smaller, and in an alloy it also counts how the atoms share the space.", "Our own script averages the atoms' charges, and gives any maximum of the density on a bond between two like atoms of a non-metal or metalloid to those atoms.", "The remaining notes are on the crystal's structure and ground state.", "r²SCAN+U can choose the wrong magnetic order, or give one to a crystal that really has none.", "A U can give moments to a compound with one d electron that really has none, as it does the metal SrVO₃, and VO₂, whose ions really pair."], "caution": "The crystal's structure or ground state is in some doubt; see the notes after the results.", "structure": {"cell": {"a": 7.55, "b": 10.335, "c": 8.282, "beta": 105.6}, "sites": [["Rb", "4e", 0.1879, 0.1825, 0.0538], ["Ti", "4e", 0.2362, 0.6005, 0.2594], ["P", "4e", 0.1328, 0.5976, 0.8287], ["P", "4e", 0.438, 0.6361, 0.687], ["O", "4e", -0.002, 0.5016, 0.2735], ["O", "4e", 0.0832, 0.7333, 0.7603], ["O", "4e", 0.1494, 0.5893, 0.0141], ["O", "4e", 0.3234, 0.6069, 0.5094], ["O", "4e", 0.3335, 0.5624, 0.8075], ["O", "4e", 0.371, 0.0785, 0.7722], ["O", "4e", 0.4469, 0.7209, 0.2312]], "relaxed_in": "r²SCAN+U (U = 1.4 eV on Ti)", "starting_structure": "a calculated one from the Materials Project"}, "values": {"mean_charges_e": {"Rb": 0.9, "Ti": 2.18, "P": 3.88, "O": -1.55}, "charges_of_unlike_sites_e": {"O1": -1.55, "O2": -1.55, "O3": -1.52, "O4": -1.54, "O5": -1.61, "O6": -1.55, "O7": -1.54}, "mean_basin_volumes_Å3": {"Rb": 26.0, "Ti": 8.3, "P": 2.8, "O": 16.1}}, "ground_state": {"method": "r²SCAN+U", "program": "our DFT code", "energy_above_hull_meV_per_atom": 0, "magnetic_order": "ferromagnetic", "kind_of_order_is_decided_in_this_method": false}, "notes_on_the_results": {"notes": ["The basins leave out 2% of the cell, where the density is under 0.001 electrons per bohr³.", "The remaining notes are on the crystal's structure and ground state.", "The magnetic order is undecided, since the lowest states are too close to rank with confidence.", "The gap depends on the order: in r²SCAN+U and on the same k-points, another state, with opposed spins and no net moment, has a gap that is 0.20 eV wider."]}, "run_times": {"this_property": ["Our DFT code, r²SCAN+U single point with Bader charges (44 atoms, 72 k-points, spin-polarised): 2.1 min on 16 vCPUs (AMD EPYC)."]}}